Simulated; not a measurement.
{"formula": "KCrVBr6", "space_group": "P-31c", "property": "refractive index and optical absorption", "method": {"name": "r²SCAN+U+rVV10 by independent particles, moved to HSE06's gap, without excitons, local fields, phonons or spin–orbit coupling", "program": "dft", "known_error": "We have no test on magnets, and in our tests on 54 other crystals with direct gaps over 1.2 eV, it missed the refractive index measured below the gap by 3% on average."}, "notes": ["In a magnet one shift for all transitions is crude, and those within an ion's own shell, which colour many such crystals, are missing.", "HSE06 can hold up moments and open a false gap in a compound that is really a metal, as many with one d electron or a mixed valence are.", "The onsets share the error of HSE06's gap. In our tests on 44 magnetic insulators of 3d metals, HSE06 missed the measured gap, mostly an edge of absorption, by 0.7 eV on average, and was usually too wide.", "The remaining notes are on the crystal's structure and ground state.", "In our tests on five chlorides and bromides, the gap in r²SCAN with a U was up to 1.5 eV too narrow.", "r²SCAN+U+rVV10 can choose the wrong magnetic order, or give one to a crystal that really has none."], "caution": "The crystal's structure or ground state is in some doubt; see the notes after the results.", "structure": {"cell": {"a": 6.652, "c": 14.245}, "sites": [["K", "2b", 0, 0, 0], ["Cr", "2c", "1/3", "2/3", 0.25], ["V", "2d", "2/3", "1/3", 0.25], ["Br", "12i", 0.0115, 0.3696, 0.1474]], "relaxed_in": "r²SCAN+U+rVV10 (U = 1 eV on Cr and 1 eV on V)", "starting_structure": "a calculated one from the Alexandria database"}, "values": {"refractive_index_at_long_wavelengths": 1.95, "electronic_permittivity": 3.8, "refractive_index_at_589_nm": 1.39, "refractive_index_at_589_nm_by_polarisation": {"across c": 1.3, "along c": 1.83}, "birefringence_at_long_wavelengths": 0.113, "birefringence_at_589_nm": 0.532, "abbe_number": null, "onset_of_direct_absorption_at_1_per_μm_eV": 1.83, "onset_above_band_gap_eV": 0.02, "onset_of_direct_absorption_at_10_per_μm_eV": 1.96, "direct_absorption_at_589_nm_per_μm": 15, "efficiency_of_an_ideal_solar_cell_0.5_μm_thick_by_direct_absorption_percent": 12.6}, "ground_state": {"method": "r²SCAN+U+rVV10", "program": "dft", "energy_above_hull_meV_per_atom": 28, "magnetic_order": "ferromagnetic", "kind_of_order_is_decided_in_this_method": false}, "notes_on_the_results": {"notes": ["Every transition is moved up by 0.88 eV, which makes the least direct gap 1.82 eV, as in HSE06. That is also its band gap.", "The transition across r²SCAN+U+rVV10's least direct gap, at M, is forbidden or nearly so: its Kane energy 2|p|²/m is under 0.01 eV. The first transition at that point whose mean Kane energy is 1 eV or more lies 2.36 eV higher.", "The polarisations' onsets lie close together: their spread, from where one reaches 1 per μm to where all do, is 0.01 eV.", "Up to 9 eV, the mean ε₂, smoothed by 0.1 eV, has 6 peaks, of which the lowest in energy and the most prominent are 2.4 at 2.0 eV, 1.9 at 4.3 eV, 3.5 at 6.1 eV and 2.9 at 7.7 eV.", "Light of 589 nm lies above the direct gap, so the index there is the real part of a complex one, which we haven't tested and which can change fast with the wavelength. The mean index doesn't rise from 656 nm to 486, where it is 2.39 and 1.91, so it has no Abbe number.", "Sunlight (AM1.5G) offers 19.2 mA/cm² above the band gap of 1.82 eV, of which a film 500 nm thick on a mirror, with no reflection at its front, absorbs 9.1. With only the radiative loss of a perfect absorber with that gap, a film's efficiency would be 12.6%.", "The remaining notes are on the crystal's structure and ground state.", "The magnetic order is undecided, since the lowest states are too close to rank with confidence."]}, "run_times": {"this_property": ["HSE06 single point (18 atoms, 32 k-points, spin-polarised): 35 s on 16 vCPUs (AMD EPYC).", "r²SCAN+U+rVV10 single point with independent-particle optics (18 atoms, 75 k-points, 200 bands, k·p interpolation between the k-points, spin-polarised): 84 s on 16 vCPUs (Intel Xeon).", "r²SCAN+U+rVV10 single point with independent-particle optics (18 atoms, 75 k-points, 1 k-point for the optics, 49 empty bands, spin-polarised): 80 s on 16 vCPUs (Intel Xeon).", "Together these used 53 vCPU-minutes."]}}